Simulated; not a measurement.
{"formula": "Cs2Pu3S6", "space_group": "C2/m", "property": "effective masses", "method": {"name": "r²SCAN+rVV10 without spin–orbit coupling or phonons, as the bare bands' conductivity masses, averaged over each edge's carriers at 300 K", "program": "The DFT code and BoltzTraP2 26.3.1", "known_error": "Our tests don't cover masses that fail their checks, or that are from a gap under 0.1 eV."}, "notes": ["Values are capped at 50 mₑ. A heavier mass is only rough, and the interpolation's noise can make it far too light.", "In reality an actinide's 5f bands are much changed by spin–orbit coupling and by correlation, which are left out, so the figures for any edge that is made of them are only a rough guide.", "The remaining notes are on the crystal's structure and ground state.", "A partly filled 5f shell has several states in r²SCAN, and a calculation can end in one that is up to 0.1 eV per atom above the lowest, with another gap and another ranking of the magnetic orders.", "r²SCAN puts the filled 5f levels of plutonium too high and the empty ones too low, so the real gap may be much wider than r²SCAN's.", "r²SCAN+rVV10 can choose the wrong magnetic order, or give one to a crystal that really has none."], "caution": "Some of these results are doubtful; see the notes after them.", "values": {"electron_mass_mₑ": null, "hole_mass_mₑ": null}, "structure": {"cell": {"a": 7.104, "b": 12.248, "c": 8.432, "beta": 106.07}, "sites": [["Cs", "4g", 0, 0.1661, 0], ["Pu", "2c", 0, 0, 0.5], ["Pu", "4h", 0, 0.3341, 0.5], ["S", "4i", 0.2757, 0, 0.3236], ["S", "8j", 0.2263, 0.1694, 0.6771]], "relaxed_in": "r²SCAN+rVV10", "starting_structure": "a calculated one from the Alexandria database"}, "ground_state": {"method": "r²SCAN+rVV10", "program": "dft", "energy_above_hull_meV_per_atom": 0, "magnetic_order": "ferromagnetic", "kind_of_order_is_decided_in_this_method": false}, "notes_on_the_results": {"notes": ["Carrier masses, by BoltzTraP2 on the DFT code's bands in r²SCAN+rVV10 without spin–orbit coupling, whose gap is 0.07 eV. They are averaged over the carriers in all of a band edge's valleys at 300 K, with one relaxation time. Below, k is in the reciprocal axes of the conventional cell. The figures in these notes are only a guide, and aren't given as values.", "Electrons, whose edge lies at the zone-boundary point k = (0.5, 0.5, 0): 0.39 mₑ along b, 1.16 along a and 76 normal to the ab plane, with a harmonic mean of 0.87. Their density-of-states mass, that of one band with both spins which would hold as many carriers as all their valleys do, is 1.88 mₑ. At the edge's own wavevector, the next band of its spin lies 0.22 eV higher. Among the states within 0.1 eV of the edge, that vertical distance falls to about 0.12 eV. The other spin's edge lies about 1.48 eV higher.", "Holes, whose edge lies at a point near k = (0.04, 0.74, 0.45): 0.93 mₑ along b, 7.26 along a and 180 normal to the ab plane, with a harmonic mean of 2.45. Their band comes within 0.02 eV of that edge at the zone-boundary point k = (0.5, 0.5, 0), where the gap counts as direct. Their density-of-states mass, that of one band with both spins which would hold as many carriers as all their valleys do, is 6.87 mₑ. At the edge's own wavevector, the next band of its spin lies 0.18 eV lower. Among the states within 0.1 eV of the edge, that vertical distance falls to about 0.07 eV. The other spin's edge lies about 1.70 eV lower.", "With a gap under 0.1 eV the masses are unsure, since a slight error in the levels could close it, or change a light mass greatly.", "A check of the slopes at some points suggests that the interpolation makes the holes about 9% too heavy.", "The remaining notes are on the crystal's structure and ground state.", "The ground state's moments on plutonium are the spins alone, without the orbital moments that spin–orbit coupling brings. The real moments on plutonium, and their order, may be quite different, or they may vanish.", "The magnetic order is undecided, since the lowest states are too close to rank with confidence."]}, "run_times": {"this_property": ["r²SCAN+rVV10 single point with band energies, 7 runs (11 atoms, 288 k-points, spin-polarised): from 3.1 min (bands at 271 k-points) to 6.1 min (bands at 47 k-points) on 16 vCPUs, summing to 30 min.", "BoltzTraP2, band interpolation and Boltzmann transport (11 atoms, 9 bands, 621 irreducible k-points): 31 s on 4 vCPUs (Intel Xeon).", "Together these used 7.9 vCPU-hours."]}}